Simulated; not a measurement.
{"formula": "CaY2O4", "space_group": "Cmcm", "property": "relaxed structure and formation energy", "method": {"name": "r²SCAN", "program": "dft", "known_error": "On oxides and halides in our tests, it missed measured formation enthalpies by 0.07 eV per atom and volumes by 1% on average. Its competing phases and elements may have used any of our builds. Put on one zero, their energies agreed within 0.13 meV per atom in nine of ten, but about one magnetic run in fifty ended in another state."}, "notes": ["A learned potential took the relaxation's first steps, and DFT finished it. No distortion of lower symmetry was looked for, except any that an order of spins or orbitals brings, so the crystal may be unstable against one.", "The hull is built from a list of measured and predicted phases of these elements, in the same method. Most of those were relaxed by a learned potential and then loosely by DFT, which in a few left the potential's cell as it was.", "In our tests the cohesive energies of 22 transition metals missed by 0.4 eV per atom on average, and a compound carries its elements' errors in proportion.", "A label such as O1 counts that element's sites, in the structure's order.", "The formation energy is relative to fcc Ca, hcp Y (ferromagnetic in r²SCAN, unlike the real metal; the moments lower that metal by about 40 meV per Y atom) and O₂ molecules.", "The relaxed crystal is itself among the listed phases, one from the Materials Project.", "The gap in r²SCAN is typically 20 to 30% too narrow, by our tests."], "values": {"formation_energy_eV_per_atom": -3.611, "energy_above_hull_meV_per_atom": 74, "cohesive_energy_eV_per_atom": 6.71, "band_gap_eV": 3.69, "gap_is_direct": false, "least_direct_gap_eV": 3.81, "density_g_per_cm3": 4.74, "volume_Å3_per_atom": 14.1, "magnetic_order": "none", "dimensions_of_bonding": 3, "is_polar": false, "nearest_neighbours_Å": {"Y–O": 2.2, "Ca–O": 2.29}, "neighbours": {"Ca": "8 O (2 at 2.29, 4 at 2.59 and 2 at 2.99 Å, the nearest two 92° apart)", "Y": "6 O at 2.20 to 2.34 Å [YO₆ octahedron, angles 82 to 99°]", "O1": "4 Y at 2.34 Å and 2 Ca at 2.99 Å", "O2": "2 Y at 2.20 Å and 2 Ca at 2.29 Å", "O3": "3 Y (2 at 2.26 and 1 at 2.32 Å) and 2 Ca at 2.59 Å"}, "shortest_distances_of_other_pairs_Å": {"Ca–Ca": 3.3, "Y–Y": 3.3, "Ca–Y": 3.4}, "lowest_mixture_of_other_formulas": [{"formula": "Y2O3", "space_group": "Ia-3", "share_of_atoms": 0.714, "formation_energy_eV_per_atom": -3.871, "structure_is_from": "the Materials Project"}, {"formula": "CaO", "space_group": "Fm-3m", "share_of_atoms": 0.286, "formation_energy_eV_per_atom": -3.219, "structure_is_from": "the Materials Project"}], "energy_above_that_mixture_meV_per_atom": 74}, "structure": {"cell": {"a": 3.299, "b": 10.991, "c": 10.884}, "sites": [["Ca", "4c", 0, 0.1122, 0.25], ["Y", "8f", 0, 0.3677, 0.0745], ["O", "4a", 0, 0, 0], ["O", "4c", 0, 0.4673, 0.25], ["O", "8f", 0, 0.2673, 0.6133]], "relaxed_in": "r²SCAN", "before_relaxation": {"source": "a calculated one from the Materials Project", "space_group": "Cmcm", "cell": {"a": 3.331, "b": 11.081, "c": 11}, "sites": [["Ca", "4c", 0, 0.1106, 0.25], ["Y", "8f", 0, 0.3674, 0.0744], ["O", "4a", 0, 0, 0], ["O", "4c", 0, 0.4671, 0.25], ["O", "8f", 0, 0.267, 0.6133]]}}, "notes_on_the_results": {"notes": ["Through its 8 O, Ca shares faces with 2 Ca, edges with 10 Y, and corners with 2 Ca and 4 Y. Through its 6 O, Y shares edges with 5 Ca and 5 Y, and corners with 2 Ca and 3 Y (Y–O–Y 120 to 180°).", "Another structure of this formula, one from the Materials Project in space group Fd-3m, lies 17 meV per atom below the crystal. That structure has a formation energy of −3.628 eV per atom and 15.8 Å³ per atom, and is listed with 14 atoms in its primitive cell. On its own mesh of k-points, that structure's gap is 4.8 eV in r²SCAN.", "No moments survive from a start with parallel spins.", "The band gap is indirect, from Γ to the zone-boundary point k = (0, 1, 0). The least direct gap lies at the zone-boundary point k = (0, 1, 0). Here k is in the reciprocal axes of the conventional cell."]}, "run_times": {"relaxation_and_ground_state": ["The learned potential PET-MAD, first guess at the structure, which DFT may not use (14 atoms): 11 s on 4 vCPUs (AMD EPYC).", "r²SCAN single point, 2 runs (14 atoms): 13 s (81 k-points, spin-polarised) and 19 s (192 k-points) on 4 vCPUs (AMD EPYC).", "r²SCAN relaxation (14 atoms, 81 k-points, 5 steps): 14 s on 4 vCPUs (AMD EPYC).", "r²SCAN single point with band energies (14 atoms, 81 k-points, bands at 84 k-points): 8 s on 16 vCPUs (AMD EPYC).", "r²SCAN single point with band energies (14 atoms, 81 k-points, bands at 8 k-points): 11 s on 4 vCPUs (AMD EPYC).", "Together these used 6.7 vCPU-minutes."]}}